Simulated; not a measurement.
{"formula": "AgIrTeO6", "space_group": "P-31c", "property": "band gap and magnetic moments under pressure", "method": {"name": "r²SCAN, from cells of slightly less and more volume with the shape and atoms relaxed, at 0 K", "program": "dft", "known_error": "In our tests of r²SCAN on nine mostly stiff crystals without moments, the gap's dE/d ln V was on average 1.0 eV from the measured one and its dE/dP 7 meV per GPa, though a soft crystal's error per GPa can be many times that, and those tests say nothing of a magnet's slopes."}, "notes": ["The remaining notes are on the crystal's structure and ground state.", "The magnetic orders were compared without spin–orbit coupling, which is strong on Ir, and can change which is lowest.", "r²SCAN can choose the wrong magnetic order, or give one to a crystal that really has none."], "caution": "Some of these results are doubtful; see the notes after them.", "values": {"gap_slope_with_pressure_meV_per_GPa": -21.3, "gap_slope_with_log_volume_eV": 1.36, "least_direct_gap_slope_with_log_volume_eV": 1.64, "log_moment_slope_with_log_volume": 1.71, "hydrostatic_bulk_modulus_GPa": 63.9}, "structure": {"cell": {"a": 5.224, "c": 9.811}, "sites": [["Ag", "2b", 0, 0, 0], ["Ir", "2c", "1/3", "2/3", 0.25], ["Te", "2d", "2/3", "1/3", 0.25], ["O", "12i", -0.0008, 0.3734, 0.1404]], "relaxed_in": "r²SCAN", "starting_structure": "a calculated one from the Alexandria database"}, "ground_state": {"method": "r²SCAN", "program": "dft", "energy_above_hull_meV_per_atom": 22, "band_gap_eV": 0.07, "band_gap_with_spin_orbit_eV": 0.0, "magnetic_order": "antiferromagnetic", "kind_of_order_is_decided_in_this_method": false}, "notes_on_the_results": {"notes": ["With 1% less and more volume (steps of 0.01 in ln V), and the shape and atoms relaxed, in the same magnetic order, the pressure changes by +0.66 and −0.62 GPa, which is a bulk modulus of 63.9 GPa. Each 1% of volume changes a by 0.08% and c by 0.85%.", "The r²SCAN gap changes by −14 meV when squeezed and by +13 meV when stretched, so dE/d ln V is 1.36 eV and dE/dP is −21.3 meV per GPa.", "The least direct gap changes by −17 meV when squeezed and by +16 meV when stretched, so its dE/d ln V is 1.64 eV and its dE/dP is −25.6 meV per GPa.", "The integral of the spin density's size, which is 0.19 μB per atom, changes by −1.77% when squeezed and by +1.65% when stretched, so d ln m/d ln V is 1.71.", "Spin–orbit coupling closes the gap in r²SCAN, so these values, which leave it out, may be far off.", "The remaining notes are on the crystal's structure and ground state.", "The magnetic order is undecided, since the states that were compared may fill their orbitals differently.", "Without a U, the gap in r²SCAN of a compound with moments on an open d shell can be several times too narrow."]}, "run_times": {"this_property": ["r²SCAN relaxation in a fixed cell, 7 runs (18 atoms, 405 k-points, spin-polarised): from 81 s (1 step) to 6.0 min (5 steps) on 16 vCPUs (AMD EPYC), summing to 21 min.", "r²SCAN single point with band energies, 3 runs (18 atoms, 405 k-points, bands at 273 k-points, spin-polarised): 1.8 to 2.1 min each on 16 vCPUs (AMD EPYC), summing to 5.7 min.", "Together these used 7.1 vCPU-hours."]}}